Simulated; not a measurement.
{"formula": "Cu2SiTe3", "space_group": "Cc", "property": "point defect", "of": {"defect": "Te vacancy", "site": ["Te", "4a", 0.391, 0.4151, 0.1265]}, "method": {"name": "DD-RSH-CAM supercell at one k-point, with the atoms held where r²SCAN+rVV10 left them after a search in PBEsol, and corrected for its size", "program": "VASP 6.6.1, with our DFT code for the band gap and the permittivities, and pydefect 0.10.1 for the correction", "known_error": "Seven anion vacancies' levels were 0.2 eV from measured ones on average."}, "notes": ["Those differ slightly, which adds to the error of any difference between the runs, and can by itself fail a check.", "Only the nearest neighbours are listed, so longer bonds may be left out.", "The remaining notes are on the crystal's structure and ground state.", "The ground state's two gaps alone don't show whether spin–orbit coupling has inverted the bands.", "r²SCAN+rVV10 puts Cu's and Ag's filled d levels too high, so such a compound's gap is typically 0.6 to 1.1 eV too narrow, and can close.", "With spin–orbit coupling a gap in r²SCAN+rVV10 is usually too narrow, unless the bands are inverted, so it needn't be nearer the real one than the gap without."], "caution": "Some of these results are doubtful; see the notes after them.", "structure": {"cell": {"a": 7.191, "b": 12.532, "c": 7.208, "beta": 108.97}, "sites": [["Cu", "4a", 0, 0.0851, 0], ["Cu", "4a", 0.0127, 0.2534, 0.5045], ["Si", "4a", 0.0219, 0.415, 0.0201], ["Te", "4a", 0.3799, 0.084, 0.1345], ["Te", "4a", 0.3858, 0.2481, 0.6329], ["Te", "4a", 0.391, 0.4151, 0.1265]], "relaxed_in": "r²SCAN+rVV10", "starting_structure": "a calculated one from the Materials Project"}, "values": {"host_band_gap_eV": 0.94, "stable_charges": [0], "further_charges_may_be_stable": true, "transition_levels": []}, "ground_state": {"method": "r²SCAN+rVV10", "program": "our DFT code", "energy_above_hull_meV_per_atom": 21, "magnetic_order": "none"}, "notes_on_the_results": {"notes": ["Charges from +2 to 0 were calculated, in a supercell of 48 atoms whose images lie 11.0 Å apart. There, at one mean-value k-point, away from Γ, VASP relaxed nine defect structures with PBEsol, and then, with r²SCAN+rVV10, the best at each charge that the defect held. A relaxation stops, often at its first step in the second functional, once it is predicted to gain under 4 meV more in the first or 8 meV in the second, and that gain is counted. One that runs out of steps may have up to 50 meV left. The size correction (after Kumagai and Oba) uses a static permittivity of 11.8 to 14.0 by axis, from our DFT code's perturbation theory with r²SCAN. That functional gives this crystal a direct gap of only 0.52 eV, so the permittivity is a rough one, from a coarse k-mesh that avoids the points of high symmetry. Of three sites it is on the one that is lowest at a charge of +2, by 0.15 and 0.17 eV in PBEsol. Its other charges were started only there, and on another site its levels may differ.", "VASP then ran DD-RSH-CAM on one of the defect's structures and on the perfect cell, with the atoms held. Those are the states that were stable in r²SCAN or might become so, and the hybrid hasn't tested any other charge. The valence-band top is the perfect cell's highest level, moved by r²SCAN's step from its k-point to the true top, and the gap of 0.9 eV is DD-RSH-CAM's by our DFT code. These values leave out spin–orbit coupling, which narrows the ground state's gap by 0.15 eV. DD-RSH-CAM's share of exact exchange falls from 100% at short range to 7% at long range, which is the inverse of the crystal's electronic permittivity, and is half way between at 0.4 Å. In our tests DD-RSH-CAM gives Cu₂O its measured gap, but makes those of CuCl, CuBr and CuI 0.5 to 0.8 eV too wide.", "The defect seems to be neutral at every Fermi level, with no level found in the gap. No positive state was found to be stable in the gap. No negative state was found to be stable in the gap.", "Counting from the valence-band top, the study from r²SCAN+rVV10's energies, in HSE06's gap of 0.9 eV, has no level in the gap.", "At a charge of 0, one Cu atom nearby moves 1.2 Å towards the site, and then has 1 Si at 2.38 Å, 1 Cu at 2.61 Å and 2 Te at 2.72 Å, while one other Cu atom moves 1.2 Å towards the site.", "At a charge of 0, DD-RSH-CAM leaves a force of 1.2 eV/Å, net of any in the perfect cell, on an atom, so that state might gain up to some tenths of an eV by relaxing.", "No run was made at a negative charge, since the search stops where PBEsol shows no level of the defect's own for more electrons, so such a state isn't ruled out.", "The study in r²SCAN has these doubts, which the hybrid hasn't tested. With the Fermi level at the conduction-band bottom, Si on Te's site and a distant vacancy of Si together cost 1.8 eV less, so there this vacancy may turn into such a pair. A separate search, for the crystal's doping limits, found this defect lower, with a formation energy at the valence-band top of 3.51 eV at a charge of −2, though perhaps on another site. So a stable charge or a level may be missing or wrong here.", "The remaining notes are on the crystal's structure and ground state.", "Only estimates put some other structures of this formula higher, so one may still be lower. They rest on stored DFT results in our DFT code's r²SCAN, shifted by a fit to the scale of our DFT code's r²SCAN+rVV10. Only the shift depends on structures that a learned potential relaxed."]}, "run_times": {"this_property": ["Our DFT code, r²SCAN DFPT permittivity and Born charges with their ground state (12 atoms, 135 k-points, further k-points of its own for the field's response): 14 min on 4 vCPUs (Intel Xeon 6975P-C).", "Our DFT code, RPA@r²SCAN dielectric matrix at one q-point with its ground state (12 atoms, 3 k-points, 1,281 empty bands, 150 eV screening cutoff): 45 s on 16 vCPUs (AMD EPYC).", "Our DFT code, DD-RSH-CAM single point, 2 runs (12 atoms, 60 k-points): 4.4 to 5.3 min each on 16 vCPUs.", "Our DFT code, DD-RSH-CAM's screened stand-in single point with band energies (12 atoms, 60 k-points, bands at 4 k-points): 7.4 min on 16 vCPUs (AMD EPYC).", "Our DFT code, r²SCAN single point (12 atoms, 36 k-points): 15 s on 4 vCPUs (Intel Xeon 6975P-C).", "Our DFT code, r²SCAN single point (12 atoms, 135 k-points): 18 s on 16 vCPUs (AMD EPYC).", "Our DFT code, r²SCAN single point with band energies (12 atoms, 80 k-points, bands at 146 k-points): 3 s on one H100 GPU.", "Our DFT code, r²SCAN single point with band energies (12 atoms, 80 k-points, bands at 37 k-points): 42 s on 4 vCPUs (Intel Xeon Platinum 8488C).", "Our DFT code, r²SCAN single point with band energies (12 atoms, 80 k-points, bands at 15 k-points): 9 s on 16 vCPUs (AMD EPYC).", "Our DFT code, HSE06 single point with band energies (12 atoms, 60 k-points, bands at 4 k-points): 4.3 min on 16 vCPUs (AMD EPYC).", "Our DFT code, HSE06 single point (12 atoms, 60 k-points): 3.3 min on 16 vCPUs (AMD EPYC).", "Our DFT code, r²SCAN single point with band energies (12 atoms, 4×4×4 k-mesh, bands at 4 k-points): 17 s on 4 vCPUs (Intel Xeon 6975P-C).", "Our DFT code, r²SCAN DFPT permittivity and Born charges with their ground state (12 atoms, 3×3×3 k-mesh): 14 min on 4 vCPUs (Intel Xeon 6975P-C).", "Our DFT code, r²SCAN DFPT Γ-point phonons with their ground state (12 atoms, 3×3×3 k-mesh): 40 min on 16 vCPUs (Intel Xeon).", "pydefect, finite-size charge corrections, 6 runs: 2 s each on 4 vCPUs, summing to 12 s.", "Its runs, timed or not, include those on the perfect crystal, and the semilocal search for the defect's structures."]}}